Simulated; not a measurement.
{"fragment": "CH3CC", "formula": "C3H3", "covered_by": "Si*, 14 in the cell, or 14.4 a nm²", "face": "CsCl-type RuSi(110)", "about": "Part of a network of reactions for the thermal atomic layer deposition of RuSi on itself. The slab was cut from the crystal at rev-vdW-DF2's lattice (a = 2.931 Å), and is 6.3 Å thick, with its lowest 50% of atoms held and Ru and Si outermost. In rev-vdW-DF2 it had the lowest surface energy of 8 endings of 5 low-index faces that aren't polar, each in its smallest cell, at chemical potentials midway between those of the film's equilibria with its two neighbouring solids. In rev-vdW-DF2's tests of this slab with Cl, CO and an adatom, a finer k-mesh than the energies' moved an energy of adsorption by up to 0.03 eV (1.5%), a wider cell (where the site was the same) by 0.02 eV (1.1%), and more held layers by 0.04 eV (2.2%), where the percentages are of those energies' mean size. The film is taken to be this form of the crystal, though it may grow in another, or be amorphous.", "method": "Plane-wave PAW DFT in our DFT code. rev-vdW-DF2 made the structures and vibrations, from starts that learned potentials proposed, and r²SCAN+rVV10, optB88-vdW and RPBE are single points on those structures. optB88-vdW is close kin to rev-vdW-DF2, so their agreement shows little. RPBE has no dispersion, so it binds large fragments too weakly, to the slab and to each other. A star marks what is adsorbed. Energies are electronic, with no zero-point energy unless they say so. PET-MAD ran with D3 dispersion. The slab is Ru32Si32, with its lowest 32 atoms held, in a cell of 0.97 nm² by 25 Å, with a dipole correction. Its k-mesh is 2×2 shifted for structures and 3×3 for energies, which are extrapolated from a Gaussian smearing of 0.2 eV. Each energy had a search for lower electronic states. rev-vdW-DF2's also tested for a magnet, and the other methods have spin only where it found one. In a bond or a structure the slab's atoms are marked (s) and the layer's (l), and z is from the slab's highest atom under the layer alone. Atoms count as bonded within 1.22 times the sum of their covalent radii plus 0.1 Å, and hollows of different stacking aren't told apart. Wavenumbers are with the slab held still, so by the reduced mass the stretch of a bond to one of its atoms is too low, by up to about half where that atom is much the lighter. The layer is held still too, so the stretch of a heavy atom's bond to one of its light atoms can be several times too low. The layer serves as the surface. Its atoms stay near their places in the lowest arrangement found in which all touch the slab, and none of the slab's moves by over about 1.8 Å. Each energy is taken against that layer alone. Whatever the equation names is added to the whole layer. Whether such a layer would form, or last at a process's temperature, isn't tested here.", "the_layer_alone_in_rev-vdW-DF2": {"copies_by_their_bonds": {"Si to 1 Ru and 1 Si": 10, "Si to 2 Ru and 1 Si": 4}, "contacts_of_bonding_length_between_copies": {"Si–Si": 22}}, "known_errors": ["Against 9 binding energies of H, O and small molecules on Ru, Rh and Ir, derived from measurements, the mean absolute error was 0.33 eV (29% of the mean size) in rev-vdW-DF2, 0.49 (43%) in r²SCAN+rVV10, 0.33 (29%) in optB88-vdW and 0.29 (25%) in RPBE. In rev-vdW-DF2, all of them were too strong. RPBE's error is mostly that of NH₃ and two alkanes, which it binds too weakly or not at all. In rev-vdW-DF2, 7 differences between them of over 0.2 eV (0.61 on average) were 25% off, and 100% had the right sign. So rev-vdW-DF2 missed our pass mark (0.2 eV and 25%, with differences under 50% off and 85% right in sign). Trends between faces are barely tested. No measured case had a halogen, a precursor or a large ligand, or was on Mo or a compound.", "That check is of clean faces. Among spectators only two values were checked, water's binding among O on Ru and CO's barrier to burning among O on Rh (with 0.44 of a layer, against the measured 0.5), and the mean absolute error was 0.18 eV (20% of the mean size) in rev-vdW-DF2, 0.33 (37%) in r²SCAN+rVV10, 0.18 (21%) in optB88-vdW and 0.27 (30%) in RPBE. These are too few for a pass.", "A lower arrangement may exist. A fragment that is no step's reactant has seldom had such a start.", "Of 161 random states and tops on covered faces, a search twice as long from another seed found one lower by over 0.1 eV for 29 (18%), by 1.12 eV at most, and only a higher one for 25. It found one for 1 of the 2 that had none.", "In 14 random cases with no spin in the narrower cells, VASP's r²SCAN+rVV10 gave the saddles' heights over their two ends within 0.008 eV of this program's on average (1.0% of their mean size), and 0.04 eV at worst."], "search": "The learned potential PET-MAD relaxed 112 starts, and then 64 changes to the lowest. Another learned potential relaxed the lowest again, with more starts. DFT relaxed 5 of the proposed structures.", "reaction": "3 CH4(g) → CH3CC* + 4.5 H2(g)", "its_energy_eV": {"covered": {"rev-vdW-DF2": 3.57, "r²SCAN+rVV10": 3.97, "optB88-vdW": 3.49, "RPBE": 4.7, "range": "1.21 eV, 31% of their mean size (0.48 eV without RPBE)", "signs": "agree"}, "clean": {"rev-vdW-DF2": 3.54, "r²SCAN+rVV10": 3.91, "optB88-vdW": 3.59, "RPBE": 4.54}}, "rise_from_the_clean_face_eV": {"rev-vdW-DF2": 0.03, "r²SCAN+rVV10": 0.06, "optB88-vdW": -0.1, "RPBE": 0.16, "range": "0.26 eV, of values near zero (0.16 eV without RPBE)", "signs": "differ"}, "in_rev-vdW-DF2": {"bonded": "C to 3 Si; C to 2 Si", "bonded_on_the_clean_face": "C to 2 Ru and 1 Si; C to 2 Ru", "bonds_to_the_slab_Å": {"C1–Si(l)": [1.84, 1.88], "C1–Si(s)": [2.0], "C2–Si(l)": [1.89, 1.98]}, "own_bonds_Å": {"C1–C2": 1.51, "C2–C3": 1.53, "C3–H4": 1.1, "C3–H5": 1.1, "C3–H6": 1.1}, "bader_charge_e": -3.06, "bader_charges_e": {"C1": -1.92, "C2": -1.19, "C3": 0.03, "H4": 0.0, "H5": 0.0, "H6": 0.0}, "work_function_eV": {"the_layer_alone": 4.31, "with_it": 4.09}, "wavenumbers_cm-1": "168 172 237 341 451 519 586 759 911 1020 1068 1094 1351 1425 1434 2909 2967 2985", "structure_Å": "C1 0.00 0.00 2.44; C2 -0.82 -1.13 3.02; C3 -0.98 -1.16 4.54; H4 0.00 -1.29 5.03; H5 -1.63 -1.98 4.86; H6 -1.42 -0.21 4.91; Si(s) 0.17 -0.14 0.45; Si(l) -1.28 1.31 2.03; Si(l) 1.82 0.26 2.49; Si(l) -0.35 -2.76 2.20; Si(l) -2.52 -0.90 2.04"}, "run_times": ["a search for a fragment's layers with the learned potential PET-MAD (84 atoms): 1,604 s on 16 vCPUs (AMD EPYC).", "anneals by molecular dynamics, and relaxations with a learned potential, and not DFT (78 atoms): 102 s on one shared H100.", "relaxations with a learned potential, and not DFT, 2 runs (78 to 84 atoms): 2 to 31 s each on one shared H100.", "rev-vdW-DF2 relaxation of a slab in our DFT code, 10 runs (78 to 84 atoms): 53 to 213 s each on 16 vCPUs (AMD EPYC, Intel Xeon).", "rev-vdW-DF2 single point on a slab in our DFT code, with a search for lower electronic states, 4 runs (78 to 84 atoms): 32 to 324 s each on 16 vCPUs (AMD EPYC, Intel Xeon).", "a search for a fragment's poses with the learned potential PET-MAD (84 atoms): 626 s on 16 vCPUs (Intel Xeon).", "r²SCAN+rVV10 single point on a slab in our DFT code, with a search for lower electronic states, 2 runs (78 to 84 atoms): 104 to 114 s each on 16 vCPUs (AMD EPYC).", "optB88-vdW single point on a slab in our DFT code, with a search for lower electronic states, 2 runs (78 to 84 atoms): 37 to 88 s each on 16 vCPUs (AMD EPYC, Intel Xeon).", "RPBE single point on a slab in our DFT code, with a search for lower electronic states, 2 runs (78 to 84 atoms): 26 to 52 s each on 16 vCPUs (AMD EPYC, Intel Xeon).", "rev-vdW-DF2 force constants of an adsorbate by finite differences in our DFT code (84 atoms): 617 s on 16 vCPUs (Intel Xeon)."]}